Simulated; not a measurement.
{"formula": "Ag2HgSiTe2Se2", "space_group": "Fmm2", "property": "surface energy and band edges", "of": {"face": "(0 0 1)", "terminations": ["half a plane of Ag, with 2 Se at 1.42 Å beneath it as cut", "half a plane of Ag, with 2 Te at 1.73 Å beneath it as cut"]}, "method": {"name": "r²SCAN+rVV10 on a slab", "program": "dft"}, "notes": ["The cut leaves half of one plane on each side, and a face that ends in a whole plane can have very different values.", "The cut breaks 5.4 Ag–Se (2.61 Å) and 5.4 Ag–Te (2.76 Å) bonds per nm², for the two new faces together.", "The slab's two sides differ, so its energy and stress are their means, and any pair of numbers is in the order of the terminations.", "The slab is bare and stoichiometric. A learned potential (PET-OMat) chose its cut.", "The values leave out spin–orbit coupling.", "The remaining notes are on the crystal's structure and ground state.", "r²SCAN+rVV10 puts Cu's and Ag's filled d levels too high, so such a compound's gap is typically 0.6 to 1.1 eV too narrow, and can close."], "caution": "Some of these results are doubtful; see the notes after them.", "values": {"mean_surface_energy_J_per_m2": null, "ionisation_energy_eV": null, "electron_affinity_eV": null}, "structure": {"cell": {"a": 8.542, "b": 8.739, "c": 12.099}, "sites": [["Ag", "8b", 0.25, 0.25, 0], ["Hg", "4a", 0, 0, 0.2464], ["Si", "4a", 0, 0, 0.7229], ["Te", "8c", 0, 0.2215, 0.8571], ["Se", "8d", 0.2218, 0, 0.617]], "relaxed_in": "r²SCAN+rVV10", "starting_structure": "a calculated one from the Open Quantum Materials Database", "slab": {"atoms": 32, "thickness_A": 24.2, "surface_cell": {"a": 6.11, "b": 6.11, "gamma": 91.3}}}, "ground_state": {"method": "r²SCAN+rVV10", "program": "dft", "energy_above_hull_meV_per_atom": 77, "magnetic_order": "none"}, "notes_on_the_results": {"notes": ["As cut, the slab seems to have an electric field inside, from a polar cut or from charge that passes between its sides, and it wasn't relaxed. Another termination of this face needn't have one. Such a field tilts a slab's levels, and makes its energy depend on its thickness. So its figures are unreliable, and none is given as a value."], "on_the_method": {"known_error": "None applies, since it gives no value."}}, "run_times": {"this_property": ["The learned potential PET-OMat, first guess at the structure, which DFT may not use (8 atoms): 10 s on 4 vCPUs (AMD EPYC).", "The learned potential PET-OMat, screening and relaxations of candidate slabs, 4 runs (at most 128 atoms): from 74 s (1 face) to 5.7 min (13 faces) on 16 vCPUs, summing to 10 min.", "r²SCAN+rVV10 single point, 25 runs: from 22 s (16 atoms, 90 k-points) to 6.5 min (96 atoms, 25 k-points, cell with vacuum) on 16 vCPUs (AMD EPYC), summing to 45 min.", "r²SCAN+rVV10 single point, 5 runs: from 30 s (8 atoms, 150 k-points) to 72 s (16 atoms, 80 k-points) on 4 vCPUs (AMD EPYC), summing to 3.8 min.", "r²SCAN+rVV10 relaxation in a fixed cell, 5 runs (cell with vacuum): from 39 s (24 atoms, 9 k-points, 7 steps) to 2.2 min (48 atoms, 8 k-points, 7 steps) on 16 vCPUs (AMD EPYC), summing to 6.7 min.", "r²SCAN+rVV10 single point with band energies, 2 runs (cell with vacuum): 82 s (40 atoms, 16 k-points, bands at 16 k-points) and 2.5 min (48 atoms, 15 k-points, bands at 17 k-points) on 16 vCPUs (AMD EPYC).", "r²SCAN+rVV10 single point with band energies (8 atoms, 75 k-points, bands at 1 k-point): 14 s on 4 vCPUs (AMD EPYC).", "HSE06 single point with band energies, 2 runs (8 atoms, 75 k-points): 40 s (bands at 4 k-points) and 41 s (bands at 3 k-points) on 16 vCPUs (AMD EPYC).", "HSE06 single point (8 atoms, 75 k-points): 89 s on 16 vCPUs (AMD EPYC).", "HSE06 single point (24 atoms, 6 k-points, cell with vacuum): 91 s on 16 vCPUs (AMD EPYC).", "Together these used 19 vCPU-hours.", "These runs were for 6 cuts of its faces together."]}}